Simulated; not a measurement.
{"formula": "KAg(NO3)2", "space_group": "P2_1/c", "property": "band gap under pressure", "method": {"name": "r²SCAN, from cells of slightly less and more volume with the shape and atoms relaxed, at 0 K", "program": "dft", "known_error": "In our tests of r²SCAN on nine mostly stiff crystals without moments, the gap's dE/d ln V was on average 1.0 eV from the measured one and its dE/dP 7 meV per GPa, though a soft crystal's error per GPa can be many times that."}, "notes": ["The remaining notes are on the crystal's structure and ground state.", "r²SCAN puts Cu's and Ag's filled d levels too high, so such a compound's gap is typically 0.8 to 1.5 eV too narrow, and can close."], "structure": {"cell": {"a": 8.128, "b": 4.94, "c": 13.762, "beta": 96.55}, "sites": [["K", "4e", 0.2388, 0.0482, 0.4362], ["Ag", "4e", 0.3002, 0.5829, 0.2203], ["N", "4e", 0.0569, 0.1385, 0.165], ["N", "4e", 0.4368, 0.0454, 0.1003], ["O", "4e", 0.0787, 0.5219, 0.3531], ["O", "4e", 0.0795, 0.1362, 0.6244], ["O", "4e", 0.1711, 0.0407, 0.2234], ["O", "4e", 0.3249, 0.534, 0.5379], ["O", "4e", 0.4749, 0.2096, 0.6075], ["O", "4e", 0.4871, 0.1244, 0.8414]], "relaxed_in": "r²SCAN", "starting_structure": "a measured one from the Crystallography Open Database"}, "values": {"gap_slope_with_pressure_meV_per_GPa": -48.5, "gap_slope_with_log_volume_eV": 1.21, "least_direct_gap_slope_with_log_volume_eV": 1.21, "hydrostatic_bulk_modulus_GPa": 24.9}, "ground_state": {"method": "r²SCAN", "program": "dft", "energy_above_hull_meV_per_atom": 0, "band_gap_eV": 2.83, "magnetic_order": "none"}, "notes_on_the_results": {"notes": ["With 2% less and more volume (steps of 0.02 in ln V), and the shape and atoms relaxed, the pressure changes by +0.54 and −0.46 GPa, which is a bulk modulus of 24.9 GPa. Each 1% of volume changes a by 0.23%, b by 0.24% and c by 0.58%, and the angles too.", "The r²SCAN gap changes by −25 meV when squeezed and by +24 meV when stretched, so dE/d ln V is 1.21 eV and dE/dP is −48.5 meV per GPa.", "The gap stays direct, so the least direct gap has nearly the same slope."]}, "run_times": {"this_property": ["r²SCAN relaxation in a fixed cell, 7 runs (40 atoms, 80 k-points): from 37 s (4 steps) to 67 s (7 steps) on 16 vCPUs (AMD EPYC), summing to 5.9 min.", "r²SCAN single point with band energies, 3 runs (40 atoms, 18 k-points): from 15 s (bands at 33 k-points) to 16 s (bands at 34 k-points) on 16 vCPUs (AMD EPYC), summing to 46 s.", "Together these used 1.8 vCPU-hours."]}}